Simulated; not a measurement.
{"step": "CN* → C* + N*", "face": "ε-TaN(10-11)", "about": "Part of a network of reactions for the thermal atomic layer deposition of TaN on itself. The slab was cut from the crystal at rev-vdW-DF2's lattice (a = 5.210, c = 2.913 Å), and is 9.2 Å thick, with its lowest 58% of atoms held and N outermost. In rev-vdW-DF2 it had the lowest surface energy of 12 endings with the film's own formula, of 4 low-index faces that aren't polar, each in its smallest cell. In rev-vdW-DF2's tests of this slab with Cl, CO and an adatom, a finer k-mesh than the energies' moved an energy of adsorption by up to 0.02 eV (0.7%), a wider cell (where the site was the same) by 0.006 eV (0.3%), and more held layers by 0.03 eV (1.1%), where the percentages are of those energies' mean size. Vibrations are taken on a rigid slab, so by the reduced mass the stretch of a bond to one of its N, other than H's, can be a quarter or more too low. The film is taken to be this form of the crystal, though it may grow in another, or be amorphous.", "method": "Plane-wave PAW DFT in our DFT code. rev-vdW-DF2 made the structures and vibrations, from starts that learned potentials proposed, and r²SCAN+rVV10, optB88-vdW and RPBE are single points on those structures. optB88-vdW is close kin to rev-vdW-DF2, so their agreement shows little, and RPBE has no dispersion, so it binds large fragments too weakly. A star marks what is adsorbed. Each fragment is alone in its cell on a clean face, where a film that grows is crowded and rough. Energies are electronic, with no zero-point energy unless they say so. The slab is Ta48N48, with its lowest 56 atoms held, in a cell of 1.12 nm² by 22.5 Å, with a dipole correction. Its k-mesh is 2×2 shifted for structures and 3×3 shifted for energies, which are extrapolated from a Gaussian smearing of 0.2 eV. Each energy had a search for lower electronic states. rev-vdW-DF2's also tested for a magnet, and the other methods have spin only where it found one. Wavenumbers are with the slab held still, so by the reduced mass the stretch of a bond to one of its atoms is too low, by up to about half where that atom is much the lighter. Reactants and products are each at their lowest found, and apart, from runs that aren't among those timed here. Atoms count as bonded within 1.22 times the sum of their covalent radii plus 0.1 Å, and hollows of different stacking aren't told apart.", "search": "The learned potential PET-MAD began 18 scans and 40 guesses with the bonds half made, and refined the lowest, which it also tried at 24 other places. Another learned potential climbed from 32 copies of the lowest tops. DFT tried 3 of the lowest paths, and a lower one may exist. Moves between sites and conformers are taken to be faster than the step. One calculator jumped between all these structures, which is the likely cause of any warning on its trajectory's energy.", "known_errors": ["Against 15 barriers of small molecules on Ru, Rh, Ir and NiAl, derived from measurements (three are those of functionals that match molecular beams, one of them RPBE), the mean absolute error was 0.41 eV (46% of the mean size) in rev-vdW-DF2, 0.50 (55%) in r²SCAN+rVV10, 0.35 (39%) in optB88-vdW and 0.16 (18%) in RPBE. On average rev-vdW-DF2 put the 7 from the gas 0.56 eV (77%) too low, the 5 splittings on the surface 0.29 eV (31%) too low and the 3 recombinations 0.28 eV (22%) too high. In rev-vdW-DF2, 29 differences between them of over 0.2 eV (0.87 on average) were 58% off, and 86% had the right sign. So rev-vdW-DF2 missed our pass mark (0.2 eV and 25%, with differences under 50% off and 85% right in sign). RPBE met it. Trends between faces are barely tested. No measured case had a halogen, a precursor or a large ligand, or was on Mo or a silicide.", "A random 162 steps were searched again on PET-MAD alone, about three times as hard and from another seed. In rev-vdW-DF2 its top was over 0.1 eV lower (about 14% of a typical barrier) in 24, and that much higher in 11. Only 10 of the lower ones were converged saddles that lead to the products, and those were at most 0.5 eV lower.", "As a test of the program alone, VASP made r²SCAN+rVV10 single points on the same structures for 1099 steps of smaller fragments without spin. Its barriers differed from our DFT code's by a mean 0.004 eV (0.6% of their mean size), and by at most 0.03."], "outcome": "The top is a saddle that was converged on DFT's forces, with a negative curvature along its mode. DFT relaxations from its two sides gave the structures before and after it. Those could stop at 0.05 eV/Å, so either may be a shelf and no true minimum.", "top_above_the_reactants_eV": {"rev-vdW-DF2": 2.24, "r²SCAN+rVV10": 2.27, "optB88-vdW": 2.18, "RPBE": 2.25, "range": "0.09 eV, 4% of their mean size (0.09 eV without RPBE)"}, "reaction_energy_eV": {"rev-vdW-DF2": 0.22, "r²SCAN+rVV10": 0.19, "optB88-vdW": 0.08, "RPBE": 0.07, "range": "0.15 eV, 107% of their mean size (0.14 eV without RPBE)", "signs": "agree"}, "rates": {"about": "By transition-state theory, at kT/h over the highest in free energy of the top and the two sides, with no tunnelling, diffusion or count of equivalent paths. Where two fragments meet, a constant is per site, and is to be multiplied by both coverages. The adsorbate's atoms vibrate harmonically on a rigid slab, with imaginary modes and those under 50 cm⁻¹ raised to that, which understates the entropy of what is loosely bound.", "°C": [200, 300, 400], "forward": {"rev-vdW-DF2_zero_point_change_to_the_top_eV": -0.05, "rev-vdW-DF2_prefactor_over_the_top_at_300_°C_per_s": "7.4e+12", "log10_rate_constant_per_s": {"rev-vdW-DF2": [-10.5, -6.4, -3.5], "r²SCAN+rVV10": [-10.8, -6.6, -3.7], "optB88-vdW": [-9.8, -5.8, -3.0], "RPBE": [-10.6, -6.5, -3.6], "range": [1.0, 0.8, 0.7], "range_without_RPBE": [1.0, 0.8, 0.7]}}, "backward": {"rev-vdW-DF2_zero_point_change_to_the_top_eV": 0.0, "rev-vdW-DF2_prefactor_over_the_top_at_300_°C_per_s": "5.3e+12", "log10_rate_constant_per_s": {"rev-vdW-DF2": [-8.8, -5.1, -2.4], "r²SCAN+rVV10": [-9.4, -5.5, -2.8], "optB88-vdW": [-9.6, -5.7, -2.9], "RPBE": [-10.5, -6.4, -3.6], "range": [1.7, 1.3, 1.2], "range_without_RPBE": [0.8, 0.6, 0.5]}}}, "in_rev-vdW-DF2": {"apart": {"CN*": "C to 3 Ta; N to 2 Ta", "C*": "C to 3 Ta", "N*": "N to 3 Ta"}, "along_the_path": {"before": {"eV_against_the_top_on_the_structures_mesh": -2.1, "parting_C1–N2_Å": 1.29, "bonded": "C to 3 Ta; N to 3 Ta"}, "top": {"eV_against_the_top_on_the_structures_mesh": 0.0, "parting_C1–N2_Å": 2.35, "bonded": "C to 3 Ta; N to 2 Ta"}, "after": {"eV_against_the_top_on_the_structures_mesh": -0.68, "parting_C1–N2_Å": 3.17, "bonded": "C to 1 N and 2 Ta; N to 2 Ta"}}, "at_the_top": {"bonds_to_the_slab_Å": {"C1–Ta(s)": [2.07, 2.07, 2.7], "N2–Ta(s)": [1.91, 2.0]}, "bader_charge_e": -2.03, "bader_charges_e": {"C1": -0.81, "N2": -1.22}, "work_function_eV": {"clean": 4.28, "with_it": 4.85}, "d_band_centre_of_the_bonded_atoms_when_clean_eV": 0.9, "largest_move_of_a_slab_atom_Å": 0.19, "wavenumbers_cm-1": "310i 241 466 540 667 691", "structure_Å": "C1 0.00 0.00 0.41; N2 1.33 1.94 0.53; Ta(s) 2.06 0.95 -1.05; Ta(s) -1.35 0.99 -0.81; Ta(s) 0.89 -1.64 -0.49; Ta(s) 0.86 3.52 -0.44"}}, "run_times": ["a search for a fragment's poses with the learned potential PET-MAD (98 atoms): 128 s on 16 vCPUs (AMD EPYC).", "a search for a step's saddles with the learned potential PET-MAD (98 atoms): 1,754 s on 16 vCPUs (AMD EPYC).", "rev-vdW-DF2 search for a saddle and its ends in our DFT code, with the learned potential PET-MAD choosing the steps, 2 runs (98 atoms): 803 to 816 s each on 16 vCPUs (AMD EPYC, Intel Xeon).", "rev-vdW-DF2 relaxation of a slab in our DFT code (96 atoms): 72 s on 16 vCPUs (AMD EPYC).", "rev-vdW-DF2 single point on a slab in our DFT code, with a search for lower electronic states, 3 runs (96 to 98 atoms): 37 to 511 s each on 16 vCPUs (AMD EPYC).", "r²SCAN+rVV10 single point on a slab in our DFT code, with a search for lower electronic states, 2 runs (96 to 98 atoms): 267 to 1,084 s each on 16 vCPUs (AMD EPYC, Intel Xeon).", "optB88-vdW single point on a slab in our DFT code, with a search for lower electronic states, 2 runs (96 to 98 atoms): 66 to 156 s each on 16 vCPUs (AMD EPYC, Intel Xeon).", "RPBE single point on a slab in our DFT code, with a search for lower electronic states, 2 runs (96 to 98 atoms): 56 to 85 s each on 16 vCPUs (AMD EPYC).", "searches for saddles and their ends with a learned potential, and not DFT (98 atoms): 14 s on one shared H100.", "rev-vdW-DF2 force constants of an adsorbate by finite differences in our DFT code (98 atoms): 240 s on 16 vCPUs (AMD EPYC)."]}